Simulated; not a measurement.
{"formula": "Sc5ZrIn4", "space_group": "P4/mmm", "property": "electric field gradients and quadrupole couplings", "method": {"name": "r²SCAN", "program": "dft", "known_error": "In our tests on 74 crystals, none a known magnet or with a U, 83 quadrupole couplings lay typically 10% from the measured ones, but small ones can be far off, and in four salts with nearly degenerate d orbitals Fe's Mössbauer splittings were mostly 1.6 to 3 times too large."}, "notes": ["The gradients are for atoms at rest. Vzz is the tensor's principal value of largest size. A coupling is the size of eQVzz/h, for the isotope's tabulated quadrupole moment Q (Stone, IAEA, INDC(NDS)-0833, 2021). A site's number counts its element's sites in the structure's order.", "Spin–orbit coupling is left out, which can move the gradients at and beside In. In our tests it moved some heavy elements' by next to nothing, and Bi's in Bi₂Se₃ by over half.", "The gradients are those of the magnetic state, whose order, uneven filling of the orbitals or slight distortion can give a site a gradient or an asymmetry that the structure's symmetry forbids. Where it makes a site's atoms differ, the largest is given. An NQR line leaves out the hyperfine field of that order, which would split it.", "The remaining notes are on the crystal's structure and ground state.", "r²SCAN can give a metal moments that are too large, or that the real one lacks, and can choose the wrong order."], "caution": "Some of these results are doubtful; see the notes after them.", "values": {"sites": {"Sc1": {"Vzz_1e21_V_per_m2": 1.01, "asymmetry": 0.0, "isotope": "45Sc", "quadrupole_coupling_size_MHz": 5.38, "highest_NQR_line_MHz": 1.15}, "Sc2": {"Vzz_1e21_V_per_m2": 1.04, "asymmetry": 0.0, "isotope": "45Sc", "quadrupole_coupling_size_MHz": 5.54, "highest_NQR_line_MHz": 1.19}, "Sc3": {"Vzz_1e21_V_per_m2": -0.98, "asymmetry": 0.0, "isotope": "45Sc", "quadrupole_coupling_size_MHz": 5.2, "highest_NQR_line_MHz": 1.11}, "Zr": {"Vzz_1e21_V_per_m2": 1.22, "asymmetry": 0.0, "isotope": "91Zr", "quadrupole_coupling_size_MHz": 5.2, "highest_NQR_line_MHz": 1.56}, "In1": {"Vzz_1e21_V_per_m2": -14.3, "asymmetry": 0.0, "Vzz_axis": "along c", "isotope": "115In", "quadrupole_coupling_size_MHz": 267, "highest_NQR_line_MHz": 44.5}, "In2": {"Vzz_1e21_V_per_m2": -12.7, "asymmetry": 0.0, "Vzz_axis": "along c", "isotope": "115In", "quadrupole_coupling_size_MHz": 236, "highest_NQR_line_MHz": 39.4}}}, "structure": {"cell": {"a": 3.195, "c": 22.164}, "sites": [["Sc", "1a", 0, 0, 0], ["Sc", "2g", 0, 0, 0.1986], ["Sc", "2g", 0, 0, 0.3965], ["Zr", "1d", 0.5, 0.5, 0.5], ["In", "2h", 0.5, 0.5, 0.0988], ["In", "2h", 0.5, 0.5, 0.2955]], "relaxed_in": "r²SCAN", "starting_structure": "a calculated one from the Alexandria database"}, "ground_state": {"method": "r²SCAN", "program": "dft", "energy_above_hull_meV_per_atom": 49, "magnetic_order": "ferrimagnetic", "kind_of_order_is_decided_in_this_method": false}, "notes_on_the_results": {"notes": ["By Löwdin's projections, In1's p orbital along the axis of Vzz holds 1.04 electrons, and the two across it 0.76 each on average; In2's p orbital along the axis of Vzz holds 1.05 electrons, and the two across it 0.77 each on average. These counts move charge from anions to cations, so they compare only between sites with like neighbours, and to about 0.03 electron. In our tests such counts followed large changes of a gradient, but not always those of about 10%.", "At Sc1, Sc2, Sc3 and Zr, a coarser mesh of k-points may change the gradient by up to a quarter, or by 0.04 × 10²¹ V/m² where it is small.", "The remaining notes are on the crystal's structure and ground state.", "The magnetic order is undecided, since the lowest states are too close to rank with confidence."]}, "run_times": {"this_property": ["r²SCAN single point with electric field gradients, 2 runs (10 atoms, spin-polarised): 52 s (784 k-points) and 57 s (1,764 k-points) on 16 vCPUs (AMD EPYC).", "r²SCAN single point (10 atoms, 484 k-points, spin-polarised): 28 s on 16 vCPUs (AMD EPYC).", "Together these used 37 vCPU-minutes."]}}